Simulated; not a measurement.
{"material": "amorphous Zr₈₁Y₁₉ oxynitride with 36% N", "family": "amorphous high-κ oxides", "design": {"base": "Zr", "second": "Y", "second_percent": 19, "third": null, "third_percent": 0, "fourth": null, "fourth_percent": 0, "nitrogen": 36}, "nominal_atomic_percent": {"N": 22.23, "O": 39.52, "Y": 7.27, "Zr": 30.98}, "method": "One cell of this glass, which learned potentials quenched from the melt and DFT then relaxed. One cell's values scatter about the glass's. Springs kept the hot anions from pairing. So fast a quench leaves more disorder than a real glass has, and the composition may really crystallise or unmix. VASP then calculated the cells in r²SCAN+rVV10 at one k-point, without spin. A cell counts as relaxed if no force is over 0.15 eV/Å. A learned potential proposes how the ions follow a strain or a field, and directions in which it slides are pinned. That can leave one cell's modulus a fifth too high. The moduli are Voigt's averages, an upper bound. Neighbours are counted within 1.32 times the cation's usual distance to its three nearest anions, and their means are over the cations. The mean bond length averages each kind of bond's median. The formation energy is from the elements' crystals and molecules, whose runs had their own cutoff and k-meshes, with no correction. The electrons' responses are plain r²SCAN's. The spectrum is of independent electrons on a finer mesh, with the empty bands raised by HSE06's shift. Tauc's line is fitted where α is 30,000 to 200,000 per cm, and no gap is given where it ends well below the cells' lowest transitions. The index is at 633 nm, from ε∞ in a finite field, with that spectrum's dispersion.", "check_against_measurements": {"summary": "Against measurements on dense films and bulk glasses of oxides and oxynitrides, this method's mean error, and its root-mean-square error in a change, were: density 1% low and 5% (45 cases); Young's modulus 18% low and 21% (29 cases); index 1% high and 3% (34 cases); dielectric constant κ 3% low and 37% (76 cases); Tauc gap 13% low and 23% (31 cases, and 1 with no value). Over amorphous materials of all sorts, they were 1% high and 2% for 50 bond lengths, and 1% high and 13% for 53 coordination numbers. No formation energy or thermal conductivity was compared.", "properties": {"density": {"bar": "met", "least_change_taken_as_resolved": "12%"}, "Young's modulus": {"bar": "missed, with an error in a change of 21% (23% among films), against a bar of 11% and 64% for predicting no change", "least_change_taken_as_resolved": "26%"}, "refractive index": {"bar": "missed, with an error in a change of 4.1% among films, against a bar of 3.5% and 19% for predicting no change", "least_change_taken_as_resolved": "7%"}, "dielectric constant κ": {"bar": "missed, with an error in a change of 37% (45% among films), against a bar of 15% and 90% for predicting no change", "least_change_taken_as_resolved": "57%"}, "Tauc gap": {"bar": "missed, with an error in a change of 23%, against a bar of 9% and 39% for predicting no change", "least_change_taken_as_resolved": "26%"}, "mean bond length": {"bar": "missed, with an error in a change of 2.7% among films, against a bar of 2% and 22% for predicting no change", "least_change_taken_as_resolved": "4%"}, "mean coordination number": {"bar": "missed, with an error in a change of 13% (15% among films), against a bar of 10% and 69% for predicting no change", "least_change_taken_as_resolved": "17%"}}}, "known_limit": "In the comparison with measurements, five of nine films with much La or Zr had a calculated κ of 1.6 to 1.8 times the measured one, though two of LaLuO₃ had a third too little. So a rise in κ that comes from adding either may not be real.", "atoms_in_the_cell": {"N": 23, "O": 40, "Y": 7, "Zr": 32}, "density_g_per_cm3": 5.488, "youngs_modulus_gpa": 159.583, "mean_coordination": 6.154, "mean_bond_length_angstrom": 2.194, "formation_energy_ev_per_atom": -2.913, "bulk_modulus_gpa": 131.531, "shear_modulus_gpa": 61.483, "failures": [], "structure_from_the_learned_potential": {"cubic_cell_side_angstrom": 11.09, "positions_angstrom": {"N": [[8.405, 8.625, 7.454], [7.598, 7.54, 1.921], [10.965, 9.135, 8.347], [9.034, 8.369, 10.368], [4.38, 7.112, 3.93], [3.786, 8.47, 9.481], [9.133, 0.002, 0.344], [4.296, 1.931, 2.292], [6.471, 2.14, 0.364], [10.368, 0.525, 9.125], [3.875, 5.107, 8.965], [3.967, 4.106, 5.649], [8.694, 5.67, 9.205], [10.384, 10.54, 2.78], [1.308, 5.051, 3.156], [0.787, 4.731, 0.403], [2.766, 2.31, 10.48], [9.924, 2.793, 0.233], [5.217, 0.509, 6.716], [0.943, 3.698, 8.728], [6.942, 4.641, 3.613], [2.597, 0.614, 8.096], [3.133, 6.761, 6.717]], "O": [[10.053, 7.488, 4.071], [6.782, 9.815, 0.585], [11.078, 6.635, 6.838], [3.54, 10.728, 0.621], [2.73, 9.466, 6.891], [1.092, 2.313, 2.269], [9.018, 4.579, 6.147], [2.021, 9.815, 4.369], [5.268, 0.226, 9.778], [7.816, 0.305, 8.52], [9.763, 4.871, 3.686], [1.619, 7.289, 4.379], [5.127, 9.387, 4.938], [1.847, 8.096, 1.962], [5.754, 8.979, 7.583], [4.676, 7.717, 1.319], [0.502, 1.53, 6.961], [1.269, 8.641, 10.579], [4.166, 4.694, 2.919], [7.954, 10.741, 6.031], [9.439, 2.249, 3.074], [6.861, 1.855, 4.707], [7.691, 9.821, 3.439], [0.995, 4.184, 5.806], [6.588, 3.0, 8.129], [0.306, 6.455, 9.585], [10.752, 10.506, 5.669], [9.158, 2.047, 5.945], [10.486, 8.334, 1.509], [9.676, 5.716, 0.945], [6.526, 5.275, 0.696], [7.012, 7.385, 4.638], [4.375, 4.127, 0.266], [6.33, 5.689, 6.74], [9.271, 3.159, 8.56], [2.765, 6.317, 0.401], [2.769, 1.276, 4.921], [6.321, 7.153, 9.904], [0.896, 0.354, 0.217], [5.182, 10.39, 2.627]], "Y": [[1.786, 7.929, 8.364], [5.048, 2.57, 9.691], [4.983, 6.953, 8.019], [7.096, 9.395, 9.469], [2.652, 3.293, 3.96], [9.1, 0.311, 4.343], [4.86, 0.606, 4.381]], "Zr": [[5.3, 5.406, 4.774], [1.208, 1.524, 9.149], [9.675, 10.472, 7.435], [2.755, 4.792, 7.079], [6.992, 9.0, 5.972], [8.677, 9.422, 1.626], [8.3, 6.433, 3.411], [10.646, 3.211, 6.965], [8.047, 6.617, 11.079], [5.845, 8.523, 2.961], [2.411, 4.34, 10.322], [8.763, 1.526, 10.066], [5.648, 3.52, 1.775], [4.874, 6.134, 10.993], [2.866, 6.354, 2.679], [8.359, 3.357, 4.424], [1.705, 0.082, 6.095], [0.505, 6.892, 0.479], [5.563, 0.291, 0.839], [10.343, 4.409, 9.998], [3.171, 8.799, 0.263], [10.683, 9.893, 10.318], [4.202, 10.497, 8.185], [6.939, 1.338, 6.85], [10.889, 4.068, 2.028], [3.238, 8.309, 5.234], [10.493, 1.076, 1.512], [9.768, 7.406, 8.312], [0.167, 5.957, 4.913], [2.597, 1.382, 1.133], [0.423, 8.897, 3.331], [7.751, 4.628, 7.739]]}}, "structure_relaxed_by_dft": {"cubic_cell_side_angstrom": 11.086, "positions_angstrom": {"N": [[8.386, 8.634, 7.452], [7.601, 7.526, 1.919], [10.96, 9.152, 8.328], [9.029, 8.4, 10.368], [4.393, 7.138, 3.901], [3.794, 8.472, 9.468], [9.094, 0.015, 0.357], [4.261, 1.956, 2.323], [6.471, 2.132, 0.386], [10.338, 0.524, 9.139], [3.914, 5.13, 8.966], [3.992, 4.099, 5.653], [8.709, 5.686, 9.178], [10.345, 10.511, 2.758], [1.299, 5.054, 3.158], [0.816, 4.718, 0.405], [2.788, 2.296, 10.468], [9.933, 2.783, 0.219], [5.175, 0.548, 6.742], [0.984, 3.714, 8.712], [6.929, 4.633, 3.611], [2.523, 0.524, 8.13], [3.175, 6.764, 6.704]], "O": [[10.045, 7.481, 4.116], [6.759, 9.78, 0.605], [0.042, 6.634, 6.845], [3.525, 10.732, 0.623], [2.732, 9.452, 6.879], [1.076, 2.296, 2.304], [9.082, 4.593, 6.134], [2.034, 9.819, 4.349], [5.261, 0.222, 9.79], [7.813, 0.317, 8.508], [9.751, 4.861, 3.646], [1.624, 7.284, 4.386], [5.128, 9.399, 4.949], [1.844, 8.098, 1.961], [5.748, 8.993, 7.585], [4.669, 7.706, 1.3], [0.431, 1.471, 6.993], [1.267, 8.643, 10.568], [4.163, 4.715, 2.925], [7.947, 10.75, 6.035], [9.426, 2.238, 3.064], [6.848, 1.846, 4.718], [7.671, 9.812, 3.446], [1.03, 4.162, 5.798], [6.628, 2.999, 8.164], [0.298, 6.462, 9.586], [10.742, 10.473, 5.622], [9.133, 2.053, 5.949], [10.466, 8.265, 1.551], [9.7, 5.675, 0.841], [6.531, 5.28, 0.69], [6.985, 7.38, 4.636], [4.38, 4.121, 0.258], [6.355, 5.685, 6.719], [9.307, 3.183, 8.556], [2.764, 6.335, 0.397], [2.732, 1.293, 4.963], [6.324, 7.147, 9.888], [0.884, 0.364, 0.219], [5.147, 10.393, 2.634]], "Y": [[1.781, 7.924, 8.357], [5.067, 2.565, 9.69], [5.017, 6.953, 8.012], [7.085, 9.399, 9.46], [2.661, 3.289, 3.961], [9.069, 0.309, 4.329], [4.825, 0.609, 4.397]], "Zr": [[5.3, 5.434, 4.773], [1.191, 1.509, 9.176], [9.677, 10.514, 7.414], [2.778, 4.799, 7.067], [6.991, 9.005, 5.958], [8.688, 9.414, 1.632], [8.291, 6.44, 3.43], [10.674, 3.213, 6.963], [8.043, 6.61, 11.062], [5.847, 8.536, 2.936], [2.422, 4.33, 10.309], [8.737, 1.541, 10.074], [5.652, 3.529, 1.787], [4.873, 6.125, 10.979], [2.872, 6.368, 2.676], [8.371, 3.356, 4.424], [1.684, 0.059, 6.101], [0.513, 6.888, 0.482], [5.564, 0.279, 0.844], [10.343, 4.427, 10.005], [3.164, 8.797, 0.262], [10.672, 9.883, 10.306], [4.197, 10.473, 8.201], [6.923, 1.353, 6.84], [10.901, 4.053, 2.026], [3.248, 8.314, 5.219], [10.47, 1.073, 1.521], [9.778, 7.418, 8.272], [0.168, 5.937, 4.898], [2.584, 1.381, 1.147], [0.412, 8.894, 3.363], [7.781, 4.629, 7.72]]}}, "run_times": ["melt and quench on the learned potential PET-MAD-S 1.6 (with VASP's single points, to correct its pressure), 6 runs (97 to 102 atoms): 5,136 to 12,923 s each on 4 vCPUs (AMD EPYC, Intel Xeon).", "r²SCAN+rVV10 relaxation in VASP, 6 runs (97 to 102 atoms): 313 to 705 s each on 16 vCPUs (AMD EPYC).", "r²SCAN response to a field in VASP, 4 runs (97 to 102 atoms): 1,271 to 3,689 s each on 16 vCPUs (AMD EPYC, Intel Xeon).", "r²SCAN+rVV10 force constants in VASP, 4 runs (97 to 102 atoms): 554 to 747 s each on 16 vCPUs (AMD EPYC).", "r²SCAN+rVV10 elastic constants in VASP, 5 runs (99 to 102 atoms): 642 to 1,251 s each on 16 vCPUs (AMD EPYC, Intel Xeon).", "HSE06 levels in VASP, 4 runs (97 to 102 atoms): 213 to 367 s each on 16 vCPUs (AMD EPYC, Intel Xeon).", "r²SCAN optical spectrum in VASP, 4 runs (97 to 102 atoms): 640 to 1,468 s each on 16 vCPUs (AMD EPYC, Intel Xeon).", "r²SCAN+rVV10 elastic constants in VASP, with no result: 1,060 s on 16 vCPUs (AMD EPYC)."]}